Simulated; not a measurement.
{"formula": "SOBr2", "space_group": "Pca2_1", "property": "electric field gradients and quadrupole couplings", "method": {"name": "r²SCAN+rVV10", "program": "dft", "known_error": "In our tests on 74 crystals, 83 quadrupole couplings of various elements lay typically 10% from the measured ones, and within 25% four times in five, though small ones can be far off."}, "notes": ["The gradients are for atoms at rest. Vzz is the tensor's principal value of largest size. A coupling is the size of eQVzz/h, for the isotope's tabulated quadrupole moment Q (Stone, IAEA, INDC(NDS)-0833, 2021). A site's number counts its element's sites in the structure's order.", "The remaining notes are on the crystal's structure and ground state.", "In a crystal of molecules, the gap in r²SCAN+rVV10 was typically 35 to 45% narrower than by G₀W₀ in our tests."], "structure": {"cell": {"a": 11.585, "b": 3.981, "c": 17.944}, "sites": [["S", "4a", 0.0138, 0.1114, 0], ["S", "4a", 0.2381, 0.6131, 0.1636], ["Br", "4a", 0.0543, 0.9771, 0.8802], ["Br", "4a", 0.0852, 0.8666, 0.6841], ["Br", "4a", 0.1628, 0.6331, 0.4815], ["Br", "4a", 0.1939, 0.4853, 0.283], ["O", "4a", 0.0942, 0.3723, 0.0218], ["O", "4a", 0.1589, 0.8747, 0.1406]], "relaxed_in": "r²SCAN+rVV10", "starting_structure": "a calculated one from the Materials Project"}, "values": {"sites": {"S1": {"Vzz_1e21_V_per_m2": -16.0, "asymmetry": 0.11, "isotope": "33S", "quadrupole_coupling_size_MHz": 26.9, "highest_NQR_line_MHz": 13.5}, "S2": {"Vzz_1e21_V_per_m2": -16.1, "asymmetry": 0.1, "isotope": "33S", "quadrupole_coupling_size_MHz": 26.9, "highest_NQR_line_MHz": 13.5}, "Br1": {"Vzz_1e21_V_per_m2": 69.8, "asymmetry": 0.03, "Vzz_axis": "towards a neighbouring S", "isotope": "79Br", "quadrupole_coupling_size_MHz": 521, "highest_NQR_line_MHz": 260}, "Br2": {"Vzz_1e21_V_per_m2": 64.0, "asymmetry": 0.04, "Vzz_axis": "towards a neighbouring S", "isotope": "79Br", "quadrupole_coupling_size_MHz": 478, "highest_NQR_line_MHz": 239}, "Br3": {"Vzz_1e21_V_per_m2": 64.3, "asymmetry": 0.03, "Vzz_axis": "towards a neighbouring S", "isotope": "79Br", "quadrupole_coupling_size_MHz": 480, "highest_NQR_line_MHz": 240}, "Br4": {"Vzz_1e21_V_per_m2": 69.8, "asymmetry": 0.03, "Vzz_axis": "towards a neighbouring S", "isotope": "79Br", "quadrupole_coupling_size_MHz": 521, "highest_NQR_line_MHz": 260}, "O1": {"Vzz_1e21_V_per_m2": 9.77, "asymmetry": 0.29, "isotope": "17O", "quadrupole_coupling_size_MHz": 6.05, "highest_NQR_line_MHz": 1.78}, "O2": {"Vzz_1e21_V_per_m2": 9.73, "asymmetry": 0.29, "isotope": "17O", "quadrupole_coupling_size_MHz": 6.02, "highest_NQR_line_MHz": 1.78}}}, "ground_state": {"method": "r²SCAN+rVV10", "program": "dft", "energy_above_hull_meV_per_atom": 0, "magnetic_order": "none"}, "notes_on_the_results": {"notes": ["By Löwdin's projections, Br1's p orbital along the axis of Vzz holds 1.27 electrons, and the two across it 1.93 each on average; Br3's p orbital along the axis of Vzz holds 1.30 electrons, and the two across it 1.93 each on average; Br4's p orbital along the axis of Vzz holds 1.27 electrons, and the two across it 1.93 each on average. These counts move charge from anions to cations, so they compare only between sites with like neighbours, and to about 0.03 electron. In our tests such counts followed large changes of a gradient, but not always those of about 10%.", "The remaining notes are on the crystal's structure and ground state.", "An estimate puts this formula's other structure higher. It rests on a stored DFT result in the DFT code's r²SCAN+D4, shifted by a fit to the scale of the DFT code's r²SCAN+rVV10. Only the shift depends on a structure that a learned potential relaxed."]}, "run_times": {"this_property": ["r²SCAN+rVV10 single point with electric field gradients (32 atoms, 60 k-points): 21 s on 16 vCPUs (AMD EPYC).", "r²SCAN+rVV10 single point (32 atoms, 60 k-points): 27 s on 16 vCPUs (AMD EPYC).", "Together these used 13 vCPU-minutes."]}}